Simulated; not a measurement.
{"formula": "Ga7Se10", "space_group": "R32", "property": "point defect", "of": {"defect": "Br on Se's site", "site": ["Se", "9d", 0.5861, 0, 0]}, "method": {"name": "HSE06 supercell at one k-point, with the atoms held where r²SCAN+rVV10 left them after a search in PBEsol, and corrected for its size", "program": "VASP 6.6.1, with our DFT code for the band gap and the permittivities, and pydefect 0.10.1 for the correction"}, "notes": ["Charges from +1 to −1 were calculated, in a supercell of 68 atoms whose images lie 13.3 Å apart. There, at one mean-value k-point, away from Γ, VASP relaxed twelve defect structures with PBEsol, and then, with r²SCAN+rVV10, the best at each charge that the defect held. A relaxation stops, often at its first step in the second functional, once it is predicted to gain under 4 meV more in the first or 8 meV in the second, and that gain is counted. One that runs out of steps may have up to 50 meV left. The size correction (after Kumagai and Oba) uses a static permittivity of 9.0 to 11.2 by axis. Of three sites it is on the one that is lowest at a charge of +1, by 0.52 and 0.74 eV in PBEsol. Its other charges were started only there, and on another site its levels may differ. Of the five sites that Se has, only three were calculated.", "Only the nearest neighbours are listed, so longer bonds may be left out.", "The remaining notes are on the crystal's structure and ground state.", "The gap in r²SCAN+rVV10 is typically 20 to 30% too narrow, by our tests."], "caution": "Some of these results are doubtful; see the notes after them.", "values": {"host_band_gap_eV": 2.55, "stable_charges": [1, -1], "further_charges_may_be_stable": true, "transition_levels": [{"charges": "+1/-1", "above_valence_band_eV": 1.92, "below_conduction_band_eV": 0.64}]}, "structure": {"cell": {"a": 13.298, "c": 16.694}, "sites": [["Ga", "6c", 0, 0, 0.0733], ["Ga", "18f", 0.0047, 0.4179, 0.7494], ["Ga", "18f", 0.0794, 0.1938, 0.2713], ["Se", "6c", 0, 0, 0.3306], ["Se", "9d", 0.5861, 0, 0], ["Se", "9e", 0.1749, 0, 0.5], ["Se", "18f", 0.0311, 0.465, 0.393], ["Se", "18f", 0.0557, 0.8648, 0.1311]], "relaxed_in": "r²SCAN+rVV10", "starting_structure": "a guess, made by putting other elements into another crystal's structure, and relaxing or resizing it with learned potentials"}, "ground_state": {"method": "r²SCAN+rVV10", "program": "our DFT code", "energy_above_hull_meV_per_atom": 3, "magnetic_order": "none"}, "notes_on_the_results": {"notes": ["VASP then ran HSE06 on three of the defect's structures and on the perfect cell, with the atoms held. Those are the states that were stable in r²SCAN or might become so, and the hybrid hasn't tested any other charge. The valence-band top is the perfect cell's highest level, moved by r²SCAN's step from its k-point to the true top, and the gap of 2.6 eV is HSE06's by our DFT code.", "As the Fermi level rises through the gap, the defect's charge goes from +1 to −1. (+1/−1) lies 1.92 eV above the valence-band top and 0.64 eV below the conduction-band bottom. It takes more than one electron at once, but there the charge 0 lies 0.07 eV higher, so near that a negative U isn't shown.", "Counting from the valence-band top, the study from r²SCAN+rVV10's energies, in the same gap, has (+1/−1) at 1.84 eV.", "At a charge of +1, it has 2 Ga at 2.50 Å, where Se had 2 Ga at 2.36 Å. At a charge of −1, it has 2 Ga at 2.37 to 2.87 Å, where Se had 2 Ga at 2.36 Å, and lies 0.7 Å off the site.", "HSE06 often makes so wide a gap too narrow, by a few tenths of an eV or, in the widest, by over 2 eV, so levels may lie further from one edge or both than is given, and one just inside the true gap may be missed."], "on_the_method": {"known_error": "Twenty donors' levels were 0.13 eV from measured ones on average, but the eight deeper than 0.1 eV were 0.3 off and the worst 1.2."}}, "run_times": {"this_property": ["Our DFT code, r²SCAN single point (34 atoms, 3×3×3 k-mesh): 56 s on 4 vCPUs (AMD EPYC).", "Our DFT code, r²SCAN single point (34 atoms, 54 k-points): 32 s on 16 vCPUs (AMD EPYC).", "Our DFT code, r²SCAN single point with band energies, 2 runs (34 atoms, 3×3×3 k-mesh): 30 s (bands at 11 k-points) and 41 s (bands at 25 k-points) on 16 vCPUs (AMD EPYC).", "Our DFT code, HSE06 single point with band energies (34 atoms, 2×2×2 k-mesh, bands at 3 k-points): 4.3 min on 32 vCPUs (AMD EPYC).", "Our DFT code, r²SCAN single point with band energies (34 atoms, 3×3×3 k-mesh, bands at 4 k-points): 23 s on 16 vCPUs (AMD EPYC).", "Our DFT code, r²SCAN DFPT Γ-point phonons, permittivity and Born charges with their ground state (34 atoms, 3×3×3 k-mesh, further k-points of its own for the field's response): 6.1 min on 16 vCPUs (AMD EPYC).", "pydefect, finite-size charge corrections, 13 runs: 2 to 4 s each on 4 vCPUs (Intel Xeon), summing to 30 s.", "Its runs, timed or not, include those on the perfect crystal, and the semilocal search for the defect's structures."]}}